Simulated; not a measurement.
{"formula": "RaGdMn2O5", "space_group": "P4/mmm", "property": "Mössbauer parameters", "of": {"nucleus": "155Gd"}, "method": {"name": "r²SCAN", "program": "dft", "known_error": "In our tests its isomer shifts missed 17 measured ones by 0.02 mm/s on average, of a range of 0.7."}, "notes": ["The parameters are for atoms at rest. Velocities are for the γ ray of 86.5 keV. They are calculated without the U, on the structure and in the magnetic order that r²SCAN+U gave. The coupling is eQVzz, for the ground level's tabulated quadrupole moment Q of +1270 mb (Stone, IAEA, INDC(NDS)-0833, 2021).", "The isomer shift is against a source in SmPd₃, from the density at the nucleus by a straight line that is fitted to the measured shifts of 17 sites. Thirteen of those sites are in closely related silicides, and none is in an oxide. In our tests on three metals, Vzz was 0.4 to 1.6 times the measured one.", "Spin–orbit coupling is left out, which can move the gradients at and beside Gd. In our tests it moved some heavy elements' by next to nothing, and Bi's in Bi₂Se₃ by over half.", "The gradients are those of the magnetic state, whose order, uneven filling of the orbitals or slight distortion can give a site a gradient or an asymmetry that the structure's symmetry forbids.", "The remaining notes are on the crystal's structure and ground state.", "Nearly all the compounds of Ra from which the hull is built are copies of like elements' compounds, so a missing competing phase is likelier than usual.", "r²SCAN+U can choose the wrong magnetic order, or give one to a crystal that really has none."], "caution": "The crystal's structure or ground state is in some doubt; see the notes after the results.", "structure": {"cell": {"a": 3.977, "c": 7.703}, "sites": [["Ra", "1a", 0, 0, 0], ["Gd", "1b", 0, 0, 0.5], ["Mn", "2h", 0.5, 0.5, 0.2668], ["O", "1c", 0.5, 0.5, 0], ["O", "4i", 0, 0.5, 0.3141]], "relaxed_in": "r²SCAN+U (U = 1.7 eV on Mn)", "starting_structure": "a calculated one, made by putting other elements into a structure from the Materials Project or the Crystallography Open Database, with its cell estimated from like compounds, by learned potentials and a fit to DFT's volumes"}, "values": {"sites": {"Gd": {"isomer_shift_mm_per_s": 0.57, "quadrupole_coupling_mm_per_s": -0.11, "Vzz_1e21_V_per_m2": -0.25, "asymmetry": 0, "Vzz_axis": "along c"}}}, "ground_state": {"method": "r²SCAN+U", "program": "dft", "energy_above_hull_meV_per_atom": 0, "magnetic_order": "ferrimagnetic", "kind_of_order_is_decided_in_this_method": false}, "notes_on_the_results": {"notes": ["No hyperfine field is given, since in our tests at Eu and Gd its contact part was 3 to 8 times the whole measured field.", "The remaining notes are on the crystal's structure and ground state.", "The magnetic order is undecided, since most of the net moment is that of Gd spins, alone or in chains or layers, on which the other spins' couplings largely cancel, and no order was obtained that differs only in that these alternate.", "The electrons with a U may settle in several states, and this is the lowest that a search found in this cell.", "The crystal comes out as a metal with its U, which suits insulators: a U favours moments, and an order of charges or orbitals that would open a gap can be missed."]}, "run_times": {"this_property": ["r²SCAN single point, 2 runs (9 atoms, spin-polarised): 30 s (64 k-points) and 3.4 min (810 k-points) on 4 vCPUs (Intel Xeon).", "r²SCAN single point with electric field gradients, 2 runs (9 atoms, spin-polarised): 83 s (1,536 k-points) and 2.4 min (3,150 k-points) on 16 vCPUs (Intel Xeon).", "Together these used 76 vCPU-minutes."]}}